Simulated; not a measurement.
{"formula": "CuInS2", "space_group": "P-4m2", "property": "point defect", "of": {"defect": "N on S's site"}, "method": {"name": "r²SCAN supercell at one k-point, searched from several starting structures in PBEsol, corrected for its size, and set against HSE06's band edges, with the energies of the states that are stable or nearly so from a larger supercell of 96 atoms", "program": "VASP 6.6.1, with our DFT code for the band edges and the permittivity, and pydefect 0.10.1 for the correction", "known_error": "Twenty-four acceptors' levels were 0.26 eV from measured ones on average, and mostly too deep; formation energies were 0.5 eV off for Schottky and Frenkel pairs, nearly all in halides, and a like calculation of neutral oxygen vacancies was 0.8 eV off; those tests had no larger supercell, with which 21 acceptors' error fell from 0.22 to 0.16 eV."}, "notes": ["Charges from +1 to −1 were calculated, in a supercell of 48 atoms whose images lie 10.4 Å apart. There, at one mean-value k-point, away from Γ, VASP relaxed 14 defect structures with PBEsol, and then, with r²SCAN, the best at each charge that the defect held. A relaxation stops, often at its first step in the second functional, once it is predicted to gain under 4 meV more in the first or 8 meV in the second, and that gain is counted. One that runs out of steps may have up to 50 meV left. The size correction (after Kumagai and Oba) uses a static permittivity of 11.7 to 12.3 by axis. Across a direct gap of only 0.32 eV that permittivity may be too large, and so the correction too small.", "N₂ is taken as no richer than at 1000 K and 1 bar, and all else is at 0 K.", "The remaining notes are on the crystal's structure and ground state.", "r²SCAN puts Cu's and Ag's filled d levels too high, so such a compound's gap is typically 0.6 to 1.1 eV too narrow, and can close."], "caution": "Some of these results are doubtful; see the notes after them.", "structure": {"cell": {"a": 3.932, "c": 5.49}, "sites": [["Cu", "1a", 0, 0, 0], ["In", "1c", 0.5, 0.5, 0.5], ["S", "2g", 0, 0.5, 0.2222]], "relaxed_in": "r²SCAN", "starting_structure": "a calculated one from the Open Quantum Materials Database"}, "values": {"host_band_gap_eV": 1.12, "stable_charges": [0, -1], "transition_levels": [{"charges": "0/-1", "above_valence_band_eV": 0.17, "below_conduction_band_eV": 0.95, "kind": "probably a shallow acceptor"}], "formation_energy_with_fermi_level_at_valence_band_top_eV": {"+1": 3.63, "0": 2.98, "-1": 3.16}, "formation_energy_with_fermi_level_in_mid_gap_eV": 2.6, "growth_for_these_energies": {"favours_the_defect": "most", "chemical_potentials_from_elements_at_0_K_eV": {"N": -1.03, "S": -1.15}, "in_equilibrium_with": ["elemental Cu", "N₂ gas at 1000 K and 1 bar", "solid InS from the Materials Project"]}, "unpaired_electrons": {"0": 1, "-1": 0}}, "ground_state": {"method": "r²SCAN", "program": "our DFT code", "energy_above_hull_meV_per_atom": 0, "magnetic_order": "none"}, "notes_on_the_results": {"notes": ["Aligned by the mean electrostatic potential, HSE06's valence-band top lies 0.68 eV below r²SCAN's, and its conduction-band bottom 0.10 eV above r²SCAN's, whose gap is 0.35 eV with the supercell's settings. Unless it is said below, a deep level stays put while those edges move, so its depth changes by that edge's shift.", "With r²SCAN, VASP also relaxed the states that are stable or nearly so in a larger supercell, of 96 atoms whose images lie 13.5 Å apart, and corrected them likewise. That changed their energies by 0.00 eV at 0 and +0.01 eV at −1. The results include those changes, while the structures, the relaxation that follows a capture and any other state's energy are the first cell's. Counting from the valence-band top, the first cell alone gave (0/−1) at 0.17 eV.", "At a charge of 0 the hole has a wide orbital made of the band's own states, so that hole's energy is counted from the valence-band top, and moves with it from r²SCAN to HSE06.", "At a charge of −1, it has 2 Cu at 1.97 Å and 2 In at 2.11 Å, where S had 2 Cu at 2.31 Å and 2 In at 2.49 Å. At a charge of 0, with one unpaired electron and 41% of the atoms' spin on two Cu and one N, it has 2 Cu at 1.97 Å and 2 In at 2.13 Å, where S had 2 Cu at 2.31 Å and 2 In at 2.49 Å.", "At a charge of +1 it or the atoms near it can rearrange, but the best such structure that was found misses being stable by 0.65 eV where it comes nearest: it has 1 S at 1.74 Å, 2 In at 2.20 Å and 1 Cu at 2.39 Å, where S had 2 Cu at 2.31 Å and 2 In at 2.49 Å (of which 1 Cu is now 4.05 Å away), and lies 1.1 Å off the site, and one S atom has moved 1.2 Å towards the defect's site.", "The following capture's numbers are only for information, and aren't settled, since a carrier has a wide orbital, which so small a cell confines. At a charge of 0 the defect can capture an electron from the conduction-band bottom, which frees 0.95 eV. The atoms then move, by 1.2 amu^½ Å in mass-weighted distance, and give 0.07 eV to phonons, so the emission peaks at 0.88 eV. Of that relaxation, 0.05 eV is the correction for the cell's size, mostly for the ions' polarisation beyond it. The motion and its forces are only those within the cell. They relax too little within the cell for the phonons' energy to be told from noise, but by a classical estimate the band is 0.14 eV wide at half its height at 300 K. As it came, that energy is 34 meV, for a Huang–Rhys factor of 2.1, which is only for information. The two states' parabolas cross 2.7 eV up, which is the classical barrier to capture without light. Any error in HSE06's gap passes into these energies.", "The level (0/−1) is probably shallow, since nearly all of its depth is the correction for the cell's size. Only the nearest neighbours are listed, so longer bonds may be left out.", "Another form of this crystal is 1 meV per atom lower, so this one may be unstable to a distortion that this supercell can't hold."]}, "run_times": {"this_property": ["Our DFT code, r²SCAN single point (4 atoms, 96 k-points): 11 s on 4 vCPUs (AMD EPYC 7R43).", "Our DFT code, HSE06 single point with band energies (4 atoms, 245 k-points, bands at 4 k-points): 37 s on 16 vCPUs (AMD EPYC).", "Our DFT code, r²SCAN single point with band energies (4 atoms, 216 k-points, bands at 4 k-points): 7 s on 4 vCPUs (AMD EPYC).", "Our DFT code, r²SCAN DFPT Γ-point phonons, permittivity and Born charges with their ground state (4 atoms, 490 k-points, 5,415-point k-mesh for the density and further k-points of its own for the field's response): 2.0 min on 4 vCPUs (Intel Xeon Platinum 8488C).", "pydefect, finite-size charge corrections, 15 runs: 2 to 4 s each on 4 vCPUs, summing to 37 s.", "Its runs, timed or not, include those on the perfect crystal, and any on an element, but not those behind its hull of competing phases."]}}